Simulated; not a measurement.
{"formula": "C4H10CaN2O10", "space_group": "C2/c", "property": "Seebeck coefficient against doping and temperature", "of": {"carriers": "holes"}, "method": {"name": "Boltzmann equation at a constant relaxation time, on r²SCAN's bands with spin–orbit coupling and without rVV10", "program": "The DFT code and BoltzTraP2 26.3.1", "known_error": "In our only tests with gaps over 1 eV in r²SCAN, on three oxides and TiCoSb, whose gaps reach 2.2 eV, it fell short of all 14 measured coefficients, typically by a third. Our checks add no k-points between the lines that a note describes, so a value can occasionally be off by several times what they show, above all where many bands cross near an edge, as in a supercell."}, "notes": ["Each mass is that of one parabolic band with as many holes and the same conductivity or Seebeck coefficient.", "The values without an axis are for grains of all orientations side by side. In so low a symmetry the axes are the conductivity's principal ones, which are found anew at each doping and temperature.", "While one sign of carrier conducts, the coefficient depends on how the relaxation time changes with energy, and not on its length. The second set of values has scattering in proportion to the density of states, which in doped crystals missed measurements by more, nearly always falling short, and sometimes had the wrong sign.", "The highest power factor is sought among the dopings of 10¹⁷ to 10²¹ per cm³ that give the coefficient the carriers' own sign, and leave the Fermi level within 0.5 eV of the gap.", "Doping only moves the Fermi level in the static crystal's bands, which is crude at 10²¹ per cm³. Phonon drag and polarons are left out, and whether the crystal can be so doped or so heated isn't calculated.", "The remaining notes are on the crystal's structure and ground state.", "The gap in r²SCAN+rVV10 is typically 20 to 30% too narrow, by our tests."], "caution": "Some of these results are doubtful; see the notes after them.", "structure": {"cell": {"a": 12.095, "b": 8.066, "c": 10.268, "beta": 102.83}, "sites": [["Ca", "4e", 0, 0.1872, 0.25], ["C", "8f", 0.033, 0.4206, 0.5236], ["C", "8f", 0.1501, 0.4214, 0.4933], ["O", "8f", 0.0288, 0.2833, 0.0446], ["O", "8f", 0.0785, 0.0582, 0.878], ["O", "8f", 0.1374, 0.3851, 0.3539], ["O", "8f", 0.164, -0.0032, 0.2195], ["O", "8f", 0.1882, 0.2437, 0.818], ["N", "8f", 0.1451, 0.1059, 0.8047], ["H", "8f", 0.0416, 0.4082, 0.6317], ["H", "8f", 0.0529, 0.2072, -0.0188], ["H", "8f", 0.1883, 0.4564, 0.0148], ["H", "8f", 0.2034, 0.3278, 0.5541], ["H", "8f", 0.205, 0.4246, 0.326]], "relaxed_in": "r²SCAN+rVV10", "starting_structure": "a measured one from the Crystallography Open Database"}, "values": {"net_doping_per_cm3": [1e+18, 1e+19, 1e+20, 1e+21], "seebeck_coefficient_microvolt_per_K": {"300 K": [734, 535, 336, 136], "600 K": [768, 569, 370, 166], "900 K": [792, 593, 395, 193]}, "seebeck_coefficient_with_scattering_by_density_of_states_microvolt_per_K": {"300 K": [711, 512, 314, 111], "600 K": [754, 555, 356, 153], "900 K": [781, 583, 384, 183]}, "seebeck_coefficient_by_axis_microvolt_per_K": {"best conducting": {"300 K": [741, 542, 343, 141], "600 K": [770, 572, 372, 168], "900 K": [792, 593, 394, 192]}, "second": {"300 K": [700, 502, 302, 97], "600 K": [742, 544, 345, 140], "900 K": [772, 574, 375, 175]}, "third": {"300 K": [781, 583, 386, 194], "600 K": [808, 609, 410, 207], "900 K": [835, 637, 438, 237]}}, "conductivity_over_relaxation_time_1e18_per_ohm_m_s": {"300 K": [0.0021, 0.021, 0.21, 1.7], "600 K": [0.0011, 0.011, 0.11, 0.96], "900 K": [0.00075, 0.0075, 0.074, 0.66]}, "conductivity_over_relaxation_time_by_axis_1e18_per_ohm_m_s": {"best conducting": {"300 K": [0.0048, 0.048, 0.47, 4.0], "600 K": [0.0026, 0.026, 0.26, 2.2], "900 K": [0.0017, 0.017, 0.17, 1.5]}, "second": {"300 K": [0.0014, 0.014, 0.13, 0.95], "600 K": [0.00057, 0.0057, 0.056, 0.45], "900 K": [0.00034, 0.0034, 0.034, 0.29]}, "third": {"300 K": [0.00027, 0.0027, 0.027, 0.25], "600 K": [0.0002, 0.002, 0.02, 0.19], "900 K": [0.00016, 0.0016, 0.016, 0.15]}}, "fermi_level_below_the_valence_band_top_eV": {"300 K": [-0.18, -0.12, -0.06, 0.01], "600 K": [-0.4, -0.28, -0.17, -0.04], "900 K": [-0.64, -0.46, -0.28, -0.09]}, "conductivity_mass_in_electron_masses": {"300 K": [13, 13, 13, 16], "600 K": [25, 25, 25, 29], "900 K": [38, 38, 38, 43]}, "seebeck_mass_in_electron_masses": {"300 K": [6.4, 6.4, 6.3, 5.3], "600 K": [4.2, 4.2, 4.1, 3.5], "900 K": [3.4, 3.4, 3.3, 3.0]}, "highest_power_factor_over_relaxation_time_1e10_W_per_m_K2_s": {"300 K": 3.7, "600 K": 2.8, "900 K": 2.5}, "doping_at_that_power_factor_per_cm3": {"300 K": 5e+20, "600 K": 7e+20, "900 K": 9e+20}, "seebeck_coefficient_at_that_power_factor_microvolt_per_K": {"300 K": 193, "600 K": 201, "900 K": 203}, "gap_of_these_bands_eV": 3.97}, "ground_state": {"method": "r²SCAN+rVV10", "program": "dft", "energy_above_hull_meV_per_atom": 467, "magnetic_order": "none"}, "notes_on_the_results": {"notes": ["The holes are so heavy that they may hop rather than move in bands, which the calculation assumes.", "The bands have a gap of 3.97 eV, against a gap of 3.97 eV without spin–orbit coupling.", "Within 0.3 eV of their top, the valence bands have maxima at the zone-boundary point k = (0.5, 0.5, 0) (one valley), at the zone-boundary point k = (0.5, 0.5, −0.5) (one valley, 0.05 eV lower), at the zone-boundary point k = (1, 0, 0) (one valley, 0.24 eV lower) and at the zone-boundary point k = (1, 0, −0.5) (one valley, 0.26 eV lower). Here k is in the reciprocal axes of the conventional cell. Valleys with a barrier of under 15 meV between them count as one. Where two bands cross, the interpolation can make the crossing look like a valley.", "The sums count the calculated bands' states within 1.2 eV of the band edges, with BoltzTraP2's limit on the Fermi function's argument (fd._FD_XMAX) set to 60. For the second set, our script finds the mean squared velocity at each energy in bins of 0.005 meV, on up to eight randomly shifted k-meshes.", "BoltzTraP2 interpolated the bands from 136 k-points that symmetry leaves distinct, and misses further points near the edges by about 1 meV. The crystal's lattice planes lie up to 10.0 Å apart, so each k-point near a band edge was put on a line of 12 across the zone, at right angles to those planes. As a check, the sums were repeated with lines of half as many, and with a Fourier series that is smoother from one line to the next, each time with other random shifts. That changes the given tables of Seebeck coefficients and conductivities by 5% or less, with a coefficient's size taken as at least 86 μV/K and at most 500.", "The remaining notes are on the crystal's structure and ground state.", "Its volume ends 8% smaller than in the measured structure from which it began. The calculation leaves out thermal and zero-point expansion."]}, "run_times": {"this_property": ["r²SCAN single point, 2 runs (54 atoms): 9 s (24 k-points) and 13 s (75 k-points) on 16 vCPUs (AMD EPYC).", "r²SCAN single point with band energies, 2 runs (54 atoms, 24 k-points): 11 s (bands at 35 k-points) and 27 s (bands at 53 k-points) on 16 vCPUs (AMD EPYC).", "r²SCAN+SOC single point with band energies, 2 runs (54 atoms, 24 k-points): 41 s (bands at 24 k-points) and 49 s (bands at 50 k-points) on 16 vCPUs (Intel Xeon).", "r²SCAN+SOC single point with band energies (54 atoms, 24 k-points, bands at 108 k-points): 13 min on 16 vCPUs (Intel Xeon).", "BoltzTraP2, band interpolation and Boltzmann transport, 3 runs (54 atoms, 14 bands): from 10 s (70 irreducible k-points) to 20 s (136 irreducible k-points) on 4 vCPUs (AMD EPYC), summing to 44 s.", "BoltzTraP2, band interpolation and search for valleys (54 atoms, 14 bands, 34 irreducible k-points): 2 s on 4 vCPUs (AMD EPYC).", "Together these used 4.2 vCPU-hours."]}}